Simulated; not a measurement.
{"property": "XPS core-level shifts at a defect", "host": "wurtzite AlN", "formula": "AlN", "space_group": "P6_3mc", "defect": "Hg on a site of Al", "symbol": "Hg_Al(-1)", "charge": -1, "series": ["Core-level shifts of the host's atoms around a guest on a site of Al in wurtzite AlN"], "method": "Every value is calculated by DFT, and not measured, in the plane-wave PAW program VASP 6.6.1. The cell has 160 sites, on a lattice from r²SCAN in our DFT code, with one mean-value k-point, a cutoff of 410 eV and the PAW files Al_GW, Hg and N. The start is the lowest state of this charge in an earlier search of many sites, shapes and spins, in r²SCAN and HSE06. Its relaxation is in the meta-GGA r²SCAN, as a closed shell. That state's bonds, charges and core levels are used to choose at most three atoms, within 5.5 Å of the defect. On that structure, r²SCAN, the screened hybrid HSE06 and the GGA PBEsol give each one's binding energy as the difference of two total energies (ΔSCF), without and with a whole core hole. Its electron leaves the cell, the valence electrons relax, and the atoms and the other core electrons are held. The hole has no spin, and there is no spin–orbit coupling. Such an energy holds a constant of the PAW file, so only its shift is given, from a reference in the same supercell. Our own code aligns each cell with the perfect one by its far atoms' core levels, and takes out the potential of a charged defect's images, as Kumagai and Oba's point charges (Phys. Rev. B 89, 195205) in the crystal's calculated static permittivity. Bader charges are from critic2, with the smooth valence density summed in the whole density's basins, so they can differ from all-electron ones. The warm-ups start from neutral atoms' density, which in a charged cell draws a harmless warning from VASP's mixer (BRMIX).", "definitions": "A positive shift is to a higher binding energy. It's that between two peaks of one sample, with one Fermi level, in the limit of few defects. A defect that moves the Fermi level also moves all the peaks together, which isn't counted. A charged defect's own potential is counted, with no screening by free carriers or by a nearby defect of the other sign. The initial-state part is from the Kohn–Sham core level in the ground state, and the screening part is the rest, which is negative where the electrons screen the hole better than at the reference. The final state is the one that an SCF with a closed shell reached, and there are no satellites, widths or intensities. Few atoms lie beside a dilute defect, so a shift doesn't show that its peak could be seen. A small v is a vacancy.", "lab_check": "This method missed its lab check, whose mark was a mean miss of 25%. On 36 shifts of a host's atom with one or two known bonds changed, r²SCAN's mean miss was 0.63 eV, or 56% of the measured shifts' mean size (59% in HSE06 and 52% in PBEsol). Of the 34 that were measured at 0.3 eV or more, it gave 33 the right sign and 1 almost no shift, but it gave the smaller shift of Si–H in silicon the wrong sign. All are lines of O, C, Si, Ge or As, so no metal's line was checked, and none was measured at a lone defect in a bulk crystal. They are of the same bond at a surface, at an interface or in a film, where its strain, screening and charge differ. Our shift was too large in 13 of the 14 where our defect was charged (mostly O–H), and too small in 15 of the 22 where it was neutral. On 6 shifts between two forms of a guest, mostly in heavily doped or implanted samples, r²SCAN's mean miss was 2.55 eV (89%), with every sign right. Most of that miss is from two shifts in SiO₂ between forms of opposite charge, which it made about 2.5 times too large.", "known_error": "In our tests in r²SCAN, a cell about twice as large moved 35 shifts at 16 charged defects by a mean 0.02 eV (1.5% of their mean size) and at most 0.08, and 12 shifts at 6 neutral ones by a mean 0.04 eV (6%) and at most 0.15, at a deep defect in silicon. A cutoff of 600 eV with harder PAW files for the light elements moved 20 shifts by a mean 0.01 eV (0.7%). Like atoms' core levels in the perfect cells differ by up to 0.04 eV, and mostly by under 0.01, so a shift of under 0.1 eV means little. Searching 47 defects again, with three times the random moves, found a state that was over 0.1 eV lower at 5 of their 154 stable charges (3%), all in oxides.", "notes": ["Hg's own line isn't given, as this defect is the reference for Hg's other forms in this crystal.", "In our tests on a few gas molecules, the frozen core of this PAW file for Al put two Al 2p shifts a mean 0.15 eV (12%) off all-electron ΔSCF's in PySCF."], "lines": [{"line": "N 1s", "atom": "N4", "which": "the N whose bonds the defect changes most, or one of several such, which is on or near a site of its own, 2.2 Å from the nearest part of the defect", "neighbours_in_r²SCAN": "3 Al at 1.83 to 1.84 Å and 1 Hg at 2.22 Å", "Bader_charge_in_r²SCAN_e": -2.13, "against": "the line of N in the perfect crystal", "shift_eV": {"r²SCAN": -1.18, "HSE06": -1.15, "PBEsol": -1.09}, "agreement_between_methods": "The three methods agree on the sign. They span 0.09 eV, or 8% of their mean size.", "parts_in_r²SCAN_eV": {"initial_state": -0.84, "screening": -0.34}, "alignment_and_images_included_in_r²SCAN_eV": -0.38, "reference_sites_in_r²SCAN": [{"neighbours": "4 Al at 1.89 to 1.90 Å", "Bader_charge_e": -2.4}]}, {"line": "Al 2p", "atom": "Al10", "which": "of the Al at and around the defect, the one with the largest initial-state shift, which is on or near a site of its own, 3.1 Å from the nearest part of the defect", "neighbours_in_r²SCAN": "4 N at 1.83 to 1.91 Å", "Bader_charge_in_r²SCAN_e": 2.4, "against": "the line of Al in the perfect crystal", "shift_eV": {"r²SCAN": -0.66, "HSE06": -0.66, "PBEsol": -0.64}, "agreement_between_methods": "The three methods agree on the sign. They span 0.02 eV, or 3% of their mean size.", "parts_in_r²SCAN_eV": {"initial_state": -0.64, "screening": -0.02}, "alignment_and_images_included_in_r²SCAN_eV": -0.37, "reference_sites_in_r²SCAN": [{"neighbours": "4 N at 1.89 to 1.90 Å", "Bader_charge_e": 2.4}]}], "structure_in_r²SCAN": {"shape": "One Hg lies on a 4-fold site of Al, with 4 N at 2.22 Å.", "largest_force_eV_per_Å": 0.02, "triplet_above_the_closed_shell_at_this_structure_and_k_point_eV": 4.16, "nearest_and_most_shifted_atoms": {"columns": "atom, x, y and z (Å from the defect's middle), Bader charge (e), and initial-state shift (eV; Al 2p and N 1s) from its own site in the perfect crystal, or for one of the defect's own atoms from its reference", "rows": ["Hg1 0.000 0.000 0.000 +0.58 –", "N2 1.797 -1.049 -0.765 -2.13 -0.86", "N3 -1.800 -1.046 -0.764 -2.13 -0.86", "N4 -0.002 2.082 -0.763 -2.13 -0.84", "N5 -0.002 -0.005 2.224 -2.14 -0.59", "Al6 -0.002 1.816 2.490 +2.40 -0.52", "Al7 1.573 -0.916 2.488 +2.40 -0.52", "Al8 -1.577 -0.916 2.488 +2.40 -0.52", "Al9 3.132 -0.016 -0.067 +2.40 -0.64", "Al10 -3.135 -0.014 -0.067 +2.40 -0.64", "Al11 1.560 2.721 -0.066 +2.40 -0.63", "Al12 -1.564 2.723 -0.065 +2.40 -0.63", "Al13 -1.579 -2.721 -0.069 +2.40 -0.63", "Al14 1.576 -2.723 -0.070 +2.40 -0.63", "N15 -0.001 -0.004 -3.153 -2.39 -0.36", "Al16 -0.002 1.817 -2.585 +2.40 -0.58"]}, "primitive_cell_Å": ["3.1071 0.0000 0.0000", "-1.5536 2.6908 0.0000", "0.0000 0.0000 4.9789"], "supercell_matrix": [[-4, 0, 0], [1, -2, 2], [2, 5, 0]], "nearest_image_Å": 12.4}, "run_times": ["r²SCAN relaxation in VASP, with core levels and a triplet's single point (160 atoms): 452 s on 16 vCPUs (AMD EPYC).", "r²SCAN relaxation of the perfect cell in VASP, with core levels (160 atoms): 205 s on 16 vCPUs (AMD EPYC).", "r²SCAN single point in VASP, and its Bader charges in critic2, 2 runs (160 atoms): 176 to 245 s each on 16 vCPUs (AMD EPYC).", "r²SCAN single points without a core hole and with each, in VASP, from a semilocal warm-up, 3 runs (160 atoms): 252 to 474 s each on 16 vCPUs (AMD EPYC, Intel Xeon).", "HSE06 single point without a core hole, in VASP, from a semilocal warm-up, 2 runs (160 atoms): 627 to 761 s each on 16 vCPUs (AMD EPYC, Intel Xeon).", "HSE06 single point with a core hole, in VASP, from a semilocal warm-up, 4 runs (160 atoms): 383 to 528 s each on 16 vCPUs (AMD EPYC).", "PBEsol single points without a core hole and with each, in VASP, from a semilocal warm-up, 3 runs (160 atoms): 89 to 190 s each on 16 vCPUs (Intel Xeon).", "PBEsol single point without a core hole, in VASP, from a semilocal warm-up (160 atoms): 59 s on 16 vCPUs (Intel Xeon)."]}